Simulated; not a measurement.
{"title": "A matched pair for the selective deposition of Ru: Ru(chd)(CO)₃, with AcOH as the inhibitor, on TiN(100) and on SiO₂", "precursor": "Ru(chd)(CO)₃ [tricarbonyl(1,3-cyclohexadiene)ruthenium]", "inhibitor": "AcOH [acetic acid]", "co-reactant": "H₂ [hydrogen]", "series": ["Selective deposition: each precursor, after AcOH [acetic acid], on two surfaces. The first is bare TiN(100), and the second is amorphous SiO₂ with 4.1 OH per nm²", "Selective deposition: Ru(chd)(CO)₃ [tricarbonyl(1,3-cyclohexadiene)ruthenium], after each inhibitor, on two surfaces. The first is bare TiN(100), and the second is amorphous SiO₂ with 4.1 OH per nm²"], "method": "Plane-wave PAW DFT, on periodic slabs. Learned potentials quenched any glass and proposed the poses and paths, and r²SCAN+rVV10 refined the lowest, so it gives the structures, bond lengths and charges. The other functionals' energies are single points on those structures, with hybrids only where the slab has a gap. A lower pose or path may exist, and only a few sorts of first reaction were searched. On a layer those were up to three sorts at what is left of the surface, and one attack on the inhibitor.", "known_errors": "Such calculations failed our test of whether they predict a measured selectivity. A kinetic rule, which we fixed beforehand, turned their energies into a call of growth on one surface, on the other, or with no selectivity. It was right for 22 of 50 published cases (44%), where always saying “no selectivity” is right for 25. Of the 25 selective cases it got 6 and had 3 backwards, and it called 9 of the other 25 selective. Where all the functionals agreed it was right for 19 of 38. On 24 further cases it got 11, as does that same guess. This tests the slabs, the energies and that rule together, and says nothing of any one energy's accuracy. The simpler comparisons of rates that are given here weren't tested themselves, and neither they nor the methods' agreement should be read as a forecast of whether or where a film grows. Each surface is one small, ideal patch, which is taken to stay as it is. A rate is that of the most reactive site that was found, however scarce, so a face with few such sites can seem as reactive as one with many. Steps, grain boundaries, dirt, later reactions, the precursor's decomposition in the gas and the growth of nuclei are left out, so a ratio of first steps' rates isn't a film's selectivity. This method's transition states missed our check against measurements: r²SCAN+rVV10 put 18 of 19, mostly of small molecules on silicon and metals, lower against the gas than experiments do, and was off by 0.38 eV on average (76% of their mean size, or 3.7 decades in a rate at 250 °C), and rev-vdW-DF2 by 0.30 eV (59%). A second check judged r²SCAN+rVV10's mean errors by pass marks that we fixed beforehand. Its measurements are mostly of small molecules, and its desorptions mostly of weakly bound ones, near 200 K. The 55 free-energy barriers to desorption from metals were 22% off, mostly too high, which passes, but is no better than guessing one value for all (rev-vdW-DF2 was 30% off, mostly too low, and misses). Without Au and Ag r²SCAN+rVV10's error is 32%, which would miss. The 31 on bare oxides and graphite were 18% off, which passes (rev-vdW-DF2 was 29% off, and misses). The 20 prefactors of desorption were 1.5 decades off, mostly too high, which only just passes, but is no better than guessing one value for all. The 16 free-energy barriers to a first reaction on metals were 26% off, mostly too low, which misses (rev-vdW-DF2 was 26% off, mostly too low, and misses). The 14 free-energy barriers to a layer's decomposition on metals were 51% off, mostly too high, which misses, and is no better than guessing one value for all (rev-vdW-DF2 was 50% off, and misses). The worst was four times too high, in a perfect layer that left its fragments no free site, and 3 more layers gave no value. The 10 chances that a precursor reacts at a collision were 4.2 decades off, too high in 8, which misses, and is no better than guessing one value for all (rev-vdW-DF2 was 4.0 decades off, too high in 8, and misses). About half of those references are our estimates from the dose that saturates a face, whereas the calculation is for its best site. The 12 chances that H₂ or CH₄ reacts at a collision with a metal were 1.6 decades off, too high in 12, which passes (rev-vdW-DF2 was 1.0 decades off, too high in 10, and passes). The 43 full layers' densities were 27% off, which misses. On metals the outcome was right for 42 of 43 molecules that react on heating, and 18 of 27 that leave whole, which misses. Another 5 of its slowest cases hadn't ended. No rate was checked for a precursor of Mo, Ru or Hf, on a native oxide, or for any precursor on a layer. The SiO₂ slab isn't in its lowest form. The values here count from the slab as it was prepared, unless they say otherwise.", "definitions": "Energies are electronic ones, in eV, with no zero-point term. A binding energy, a top and a reaction energy count from the surface and the molecule apart, and are negative where they lie lower. A reaction's top is its highest saddle, or what stands in for one, and its products may lie higher still. Its barrier is that top above the whole molecule's bound state, as it's given. No barrier was searched between that state and the gas or a path's start, so the desorption barrier is taken as the binding's size. A reaction's values are those of the site where its path was followed, and its product may lie lower at another. A table of the fastest reaction's rates takes each method's own fastest at each temperature. But on a layer each reaction's way in from the gas was followed too, and gives the top where it's the harder step. A layer's loss counts from the intact layer, with any co-reactant apart. It's that of one of the better-held molecules, so a weaker one may go sooner, and the last ones later. A method that has no value for it is given r²SCAN+rVV10's in the fates. Those and the uptakes are a freshly dosed layer's, before any co-reactant. A star marks what is bound to the surface, and ·H a molecule or ligand that has taken up a hydrogen.", "rates": {"about": "Rates are by transition-state theory, from each named method's energies on r²SCAN+rVV10's structures, with a value for each temperature. The spread is the range of the methods' logarithms. rev-vdW-DF2 and optB88-vdW are close kin, so their agreement shows little. Gases are ideal, with their translation, rigid rotation, symmetry number and spin. Calculated vibrations are r²SCAN+rVV10's harmonic ones, of the whole molecule and of the surface's light atoms that it engages. A small imaginary one counts as real, and any under 50 cm⁻¹ is raised to that. Estimated vibrations come from a rule of ours, which turns a gas's rigid motions into soft vibrations and is fitted to calculated ones, so their prefactors are only typical ones. On 919 calculated states, most of them outside that fit, it misses the free energy's thermal part by 12% on average (about 13-fold in a rate at 280 °C), and by far more with bulky ligands, so it's shifted to match a like calculated state where there is one. For a bulky precursor that is bonded or reacting on an insulator's layer, that shift instead comes from fits of ours to how tightly its structure is held, made on about 4,000 calculated states. With each face left out in turn, they miss those states' thermal part by 5% on average (about threefold in a rate at 250 °C). They're less sure in the most crowded states, and at a top that is no saddle. On a conductor's layer the same fits are used, and are less sure, since they were made on insulators. They're corrected there by half of their mean miss on the clean face, for that precursor or else for others. Every site is taken to cover 0.2 nm², to match the calculated one, to ignore its neighbours and to trap each molecule that strikes it while it's empty. Desorption follows from that by detailed balance. “At once” marks a constant over kT/h, about 10¹³ s⁻¹, where this theory fails and no spread is given. A reaction's rate is how fast an unreacted site is converted for good, if that were its only reaction. A product can fall back until its by-product leaves, or until a further step uses it up, which is assumed to take a second. Only the time that a site spends unreacted is counted, so a rate can exceed that step's. A layer's group that leaves as a molecule counts as lost only once it's in the gas. An H atom that splits off an arriving molecule on a metal is assumed not to return. The rate includes the wait for a molecule, so it can't exceed the collisions, and methods that all reach that limit may still differ on the barrier. Tunnelling, other conformers and a weakly bound molecule's free gliding are left out, so the spread isn't the whole error. These are single steps on an ideal face, and not rates of growth.", "celsius": [150, 250, 350], "pressures_Pa": {"precursor": 10, "inhibitor": 100, "co-reactant": 100}}, "surfaces": {"TiN(100)": {"is": "bare TiN(100)", "work_function_eV": {"r²SCAN+rVV10": 2.79}}, "SiO₂": {"is": "amorphous SiO₂ with 4.1 OH per nm²", "note": "This is one patch of 1.5 nm² of one glass, whose sites differ from each other and from other patches'. It has strained small rings, and hollows about 5 Å deep.", "slab's_band_edges_from_the_vacuum_eV": {"r²SCAN+rVV10": {"highest_filled": -8.15, "lowest_empty": -1.93}, "HSE06-D3(BJ)": {"highest_filled": -9.09, "lowest_empty": -1.75}}}}, "precursor_on_the_clean_surfaces": {"SiO₂": {"cell": "1.45 nm², 101 atoms before the gas, 1×1 k-points and 540 eV", "whole_molecule": {"held_by": "2 hydrogen bonds between its O and the face's H", "shortest_distances_Å": {"its O to the face's H": 1.79}, "bader_charge_of_the_bound_molecule_e": 0.03, "binding_energy_eV": {"r²SCAN+rVV10": -0.96, "rev-vdW-DF2": -0.81, "optB88-vdW": -1.17, "HSE06-D3(BJ)": -1.04, "ωB97M-V": -0.96, "spread": "0.36 eV (37%)"}, "vibrations": "calculated", "desorption": {"log10_prefactor_per_second_at_250_C": 19.0, "log10_rate_constant_per_second": {"r²SCAN+rVV10": [8.9, 10.8, 12.1], "rev-vdW-DF2": [10.7, 12.3, "at once"], "optB88-vdW": [6.4, 8.8, 10.4], "HSE06-D3(BJ)": [7.9, 10.1, 11.5], "ωB97M-V": [8.9, 10.8, 12.1], "spread": [4.3, 3.5, null]}}}, "fastest_reaction_by_r²SCAN+rVV10_at_250_C": {"equation": "Ru(chd)(CO)₃ → Ru(chd)(CO)₂* + CO", "doubts": ["Some of these results are doubtful; see the notes after them."], "sort": "loss of its CO to the gas", "lengths_at_its_top_Å": {"Ru–C, parting": 3.04, "Ru–O, forming": 2.7}, "reaction_energy_with_the_by_product_in_the_gas_eV": {"r²SCAN+rVV10": 0.91, "rev-vdW-DF2": 0.96, "optB88-vdW": 0.65, "HSE06-D3(BJ)": 0.76, "ωB97M-V": 0.55, "spread": "0.41 eV (45%)"}, "the_same_with_the_product_settled_to_a_lower_form_which_the_rates_do_not_use_eV": {"r²SCAN+rVV10": 0.72, "rev-vdW-DF2": 0.78, "optB88-vdW": 0.41, "HSE06-D3(BJ)": 0.58, "ωB97M-V": 0.39, "spread": "0.39 eV (54%)"}, "desorption_barrier_of_the_by_product_eV": {"r²SCAN+rVV10": 0.13, "rev-vdW-DF2": 0.11, "optB88-vdW": 0.16, "HSE06-D3(BJ)": 0.14, "ωB97M-V": 0.12, "spread": "0.05 eV (38%)"}, "vibrations": "calculated and estimated", "log10_prefactor_per_second_at_250_C": 14.9, "notes_on_the_results": {"doubts": ["Another proposed path, which might be lower, came to nothing in DFT."]}}, "other_reactions": [{"equation": "O–H* + Ru(chd)(CO)₃ → O–Ru(CO)₃(chd·H)*", "doubts": ["Its top is the highest structure on the lowest way through all that DFT's search calculated, and may be no true saddle."], "r²SCAN+rVV10": {"reaction_energy_eV": -0.69}, "notes_on_the_results": {"doubts": ["At 250 °C its product mostly falls back."]}}]}}, "inhibitor_on_the_clean_surfaces": {"TiN(100)": {"doubts": ["Some of these results are doubtful; see the notes after them."], "whole_molecule": {"held_by": "1 bond between its O and the face's Ti and 1 hydrogen bond between its H and the face's N", "shortest_distances_Å": {"its O to the face's Ti": 2.17, "its H to the face's N": 1.56}, "its_most_stretched_bond": "O–H, by 9%", "bader_charge_of_the_bound_molecule_e": -0.11, "binding_energy_eV": {"r²SCAN+rVV10": -1.21, "rev-vdW-DF2": -1.04, "optB88-vdW": -1.12, "spread": "0.17 eV (14%)"}, "vibrations": "calculated", "desorption": {"log10_prefactor_per_second_at_250_C": 17.2, "log10_rate_constant_per_second": {"r²SCAN+rVV10": [3.3, 5.9, 7.7], "rev-vdW-DF2": [5.2, 7.5, 9.1], "optB88-vdW": [4.4, 6.8, 8.5], "spread": [1.9, 1.6, 1.4]}}}, "fastest_reaction_by_r²SCAN+rVV10_at_250_C": {"equation": "AcOH → OAc* + H*, by O–H scission, with the H going to the face's N", "sort": "scission of its O–H bond at the face's N", "lengths_at_its_top_Å": {"O–H, parting": 1.17, "H–N, forming": 1.35}, "bader_charge_of_the_gas's_atoms_at_its_end_e": -0.4, "reaction_energy_eV": {"r²SCAN+rVV10": -1.87, "rev-vdW-DF2": -1.57, "optB88-vdW": -1.7, "spread": "0.30 eV (16%)"}, "vibrations": "calculated"}, "notes_on_the_results": {"doubts": ["The program warned of the electronic state or energy of the bound molecule (density in vacuum)."]}}, "SiO₂": {"cell": "1.45 nm², 101 atoms before the gas, 1×1 k-points and 540 eV", "whole_molecule": {"held_by": "2 hydrogen bonds between its O and the face's H and 1 hydrogen bond between its H and the face's O", "shortest_distances_Å": {"its O to the face's H": 1.74, "its H to the face's O": 1.82}, "bader_charge_of_the_bound_molecule_e": 0.03, "binding_energy_eV": {"r²SCAN+rVV10": -1.1, "rev-vdW-DF2": -1.05, "optB88-vdW": -1.18, "HSE06-D3(BJ)": -1.12, "ωB97M-V": -1.06, "spread": "0.13 eV (12%)"}, "vibrations": "calculated", "desorption": {"log10_prefactor_per_second_at_250_C": 17.8, "log10_rate_constant_per_second": {"r²SCAN+rVV10": [5.9, 8.2, 9.7], "rev-vdW-DF2": [6.5, 8.7, 10.1], "optB88-vdW": [4.9, 7.4, 9.0], "HSE06-D3(BJ)": [5.7, 8.0, 9.6], "ωB97M-V": [6.4, 8.6, 10.0], "spread": [1.6, 1.3, 1.1]}}}, "fastest_reaction_by_r²SCAN+rVV10_at_250_C": {"equation": "OH* + AcOH → OAc* + H₂O", "sort": "condensation of its O–H with the face's O–H group", "lengths_at_its_top_Å": {"O–H, parting": 1.17, "Si–O, parting": 1.78, "H–O, forming": 1.22, "Si–O, forming": 1.84}, "reaction_energy_with_the_by_product_in_the_gas_eV": {"r²SCAN+rVV10": 0.02, "rev-vdW-DF2": 0.08, "optB88-vdW": -0.01, "HSE06-D3(BJ)": 0.03, "ωB97M-V": -0.02, "spread": "0.10 eV"}, "the_same_with_the_product_settled_to_a_lower_form_which_the_rates_do_not_use_eV": {"r²SCAN+rVV10": -0.14, "rev-vdW-DF2": -0.14, "optB88-vdW": -0.2, "HSE06-D3(BJ)": -0.17, "ωB97M-V": -0.16, "spread": "0.06 eV (43%)"}, "desorption_barrier_of_the_by_product_eV": {"r²SCAN+rVV10": 0.55, "rev-vdW-DF2": 0.53, "optB88-vdW": 0.59, "HSE06-D3(BJ)": 0.54, "ωB97M-V": 0.48, "spread": "0.11 eV (20%)"}, "vibrations": "calculated", "log10_prefactor_per_second_at_250_C": 12.2}, "other_reactions": [{"equation": "AcOH → OAc* + H*, by O–H scission, opening one of the face's Si–O bonds", "doubts": ["Its top is the highest structure on the lowest way through all that DFT's search calculated, and may be no true saddle.", "Some of these results are doubtful; see the notes after them."], "r²SCAN+rVV10": {"reaction_energy_eV": -0.92}, "notes_on_the_results": {"doubts": ["At 250 °C its product mostly falls back.", "Its top has no imaginary vibration among the atoms that were moved, so it's very flat, or needs more of the face to move."]}}]}}, "inhibitor_layers": {"TiN(100)": {"form": "a layer of C₂H₃O₂ from AcOH, held by O–Ti bonds (AcOH → C₂H₃O₂* + ½ H₂)", "molecules_in_the_cell": 10, "molecules_per_nm2": 5.6, "height_Å": 4.5, "bonds_to_the_face": {"O–Ti": {"for_each_molecule": 2.0, "mean_Å": 2.05}}, "share_of_the_face_hidden_from_above": 0.87, "widest_opening_from_above_Å": 1.7, "widest_opening_with_one_missing_Å": 4.1, "energy_of_adding_the_first_eV": {"r²SCAN+rVV10": -2.52, "rev-vdW-DF2": -2.22, "optB88-vdW": -2.38, "spread": "0.30 eV (12%)"}, "loss_by_heat": {"equation": "C₂H₃O₂* → C₂H₃O* + O*", "doubts": ["An acid's layer on a metal may also decompose by C–H scission, which wasn't searched, and so may go far sooner than this.", "Some of these results are doubtful; see the notes after them."], "reaction_energy_eV": {"r²SCAN+rVV10": 1.97, "rev-vdW-DF2": 2.08, "optB88-vdW": 1.93, "spread": "0.15 eV (8%)"}, "vibrations": "calculated and estimated", "log10_rate_of_crossing_its_top_per_molecule_per_second": {"r²SCAN+rVV10": [-13.0, -7.9, -4.5], "rev-vdW-DF2": [-13.8, -8.6, -5.1], "optB88-vdW": [-12.5, -7.6, -4.2], "spread": [1.3, 1.0, 0.9]}, "notes_on_the_results": {"doubts": ["By r²SCAN+rVV10 at 250 °C its product mostly falls back, so its rate of crossing is an upper limit on its decomposing by this path.", "In C₂H₃O₂* → C₂H₃O* + O* nothing was followed to the gas. Its products lie where the path ended, which may be far above their lowest places. So the molecule may decompose nearly as fast as it crosses that top."]}}, "loss_by_H₂": {"equation": "C₂H₃O₂* + H₂ → AcOH + H*", "doubts": ["Some of these results are doubtful; see the notes after them."], "note": "In r²SCAN+rVV10 its top is crossed far faster than this, and the rate is set by the escape of what leaves.", "reaction_energy_with_the_by_product_adsorbed_eV": {"r²SCAN+rVV10": 1.04, "rev-vdW-DF2": 1.06, "optB88-vdW": 1.09, "spread": "0.05 eV (5%)"}, "reaction_energy_with_the_by_product_in_the_gas_eV": {"r²SCAN+rVV10": 2.88, "rev-vdW-DF2": 2.73, "optB88-vdW": 2.93, "spread": "0.20 eV (7%)"}, "vibrations": "calculated", "log10_rate_per_molecule_per_second": {"r²SCAN+rVV10": [-26.1, -19.5, -15.0], "rev-vdW-DF2": [-24.4, -18.1, -13.8], "optB88-vdW": [-26.7, -20.0, -15.4], "spread": [2.3, 1.9, 1.6]}, "notes_on_the_results": {"doubts": ["Another proposed path, which might be lower, came to nothing in DFT.", "Its saddle is very loose, or another motion's."]}}}, "SiO₂": {"form": "a layer of C₂H₃O₂ from AcOH, held by O–Si bonds, in place of some of the face's OH (AcOH + OH* → C₂H₃O₂* + H₂O)", "molecules_in_the_cell": 5, "molecules_per_nm2": 3.4, "height_Å": 2.2, "bonds_to_the_face": {"O–Si": {"for_each_molecule": 1.0, "mean_Å": 1.65}}, "hydrogen_bonds": {"the face's O–H to its O": {"for_each_molecule": 0.2, "mean_Å": 1.73}}, "share_of_the_face_hidden_from_above": 0.6, "widest_opening_from_above_Å": 4.5, "widest_opening_with_one_missing_Å": 7.0, "face's_protons_left_in_the_cell": {"O–H": 1}, "energy_of_adding_the_first_eV": {"r²SCAN+rVV10": -0.14, "rev-vdW-DF2": -0.14, "optB88-vdW": -0.2, "HSE06-D3(BJ)": -0.17, "ωB97M-V": -0.16, "spread": "0.06 eV (43%)"}, "loss_by_heat": {"equation": "C₂H₃O₂* + H* → AcOH", "doubts": ["Some of these results are doubtful; see the notes after them."], "reaction_energy_with_the_by_product_in_the_gas_eV": {"r²SCAN+rVV10": 1.58, "rev-vdW-DF2": 1.35, "optB88-vdW": 1.54, "HSE06-D3(BJ)": 1.57, "ωB97M-V": 1.6, "spread": "0.25 eV (16%)"}, "vibrations": "calculated", "log10_rate_per_molecule_per_second": {"r²SCAN+rVV10": [0.2, 3.3, 5.2], "rev-vdW-DF2": [2.6, 4.8, 6.3], "optB88-vdW": [0.8, 3.9, 5.8], "HSE06-D3(BJ)": [0.0, 2.8, 4.6], "ωB97M-V": [0.0, 3.3, 5.2], "spread": [2.6, 2.0, 1.7]}, "notes_on_the_results": {"doubts": ["The step C₂H₃O₂* + H* → AcOH uses up a cell's 1 remaining acidic H, so by itself it can take at most 1 of its 5 molecules, and only thins the layer.", "The layer is crowded, in that its weakest molecule gains 0.3 eV less than a lone one in r²SCAN+rVV10. Any one molecule's loss can relieve that, so a fast loss may only thin the layer."]}}, "loss_by_H₂": {"equation": "C₂H₃O₂* + H₂ → AcOH + H*", "doubts": ["Some of these results are doubtful; see the notes after them."], "reaction_energy_with_the_by_product_in_the_gas_eV": {"r²SCAN+rVV10": 1.15, "rev-vdW-DF2": 1.04, "optB88-vdW": 1.22, "HSE06-D3(BJ)": 1.04, "ωB97M-V": 1.14, "spread": "0.18 eV (16%)"}, "vibrations": "calculated", "log10_rate_per_molecule_per_second": {"r²SCAN+rVV10": [-16.6, -12.8, -10.3], "rev-vdW-DF2": [-16.5, -12.8, -10.2], "optB88-vdW": [-17.3, -13.4, -10.8], "HSE06-D3(BJ)": [-16.8, -13.0, -10.4], "ωB97M-V": [-18.7, -14.5, -11.7], "spread": [2.2, 1.7, 1.5]}, "notes_on_the_results": {"doubts": ["The layer is crowded, in that its weakest molecule gains 0.3 eV less than a lone one in r²SCAN+rVV10. Any one molecule's loss can relieve that, so a fast loss may only thin the layer."]}}}}, "precursor_on_a_full_layer": {"TiN(100)": {"cell": "1.78 nm², with 230 atoms in the slab and its layer, 2×2 k-points and a cutoff of 540 eV", "not_searched": ["The clean face's reaction Ru(chd)(CO)₃ → C₉H₇O₃Ru* + H*, by C–H scission, with the H going to the face's N wasn't searched here.", "The clean face's reaction Ru(chd)(CO)₃ → RuC₉H₈O₃*, with new covalent bonds wasn't searched here."], "whole_molecule": {"held_by": "no bond or hydrogen bond, going by distances", "shortest_distances_Å": {"its C to an inhibitor's H": 2.72}, "height_of_its_Ru_above_the_undisturbed_layer's_highest_heavy_atom_Å": 2.9, "bader_charge_of_the_bound_molecule_e": -0.01, "binding_energy_eV": {"r²SCAN+rVV10": -0.43, "rev-vdW-DF2": -0.29, "optB88-vdW": -0.54, "spread": "0.25 eV (58%)"}, "vibrations": "estimated", "desorption": {"log10_rate_constant_per_second": {"r²SCAN+rVV10": ["at once", "at once", "at once"], "rev-vdW-DF2": ["at once", "at once", "at once"], "optB88-vdW": ["at once", "at once", "at once"]}}}}, "SiO₂": {"note": "These take the layer as given, though r²SCAN+rVV10 doesn't show it to stay at 150 or 250 or 350 °C.", "cell": "1.45 nm², with 126 atoms in the slab and its layer, 1×1 k-points and a cutoff of 540 eV", "whole_molecule": {"held_by": "no bond or hydrogen bond, going by distances", "shortest_distances_Å": {"its H to an inhibitor's O": 2.53}, "height_of_its_Ru_above_the_undisturbed_layer's_highest_heavy_atom_Å": 0.6, "bader_charge_of_the_bound_molecule_e": 0.01, "binding_energy_eV": {"r²SCAN+rVV10": -0.73, "rev-vdW-DF2": -0.63, "optB88-vdW": -0.94, "HSE06-D3(BJ)": -0.75, "ωB97M-V": -0.8, "spread": "0.31 eV (42%)"}, "vibrations": "estimated", "desorption": {"log10_prefactor_per_second_at_250_C": 18.1, "log10_rate_constant_per_second": {"r²SCAN+rVV10": [10.6, 12.1, 13.0], "rev-vdW-DF2": [11.9, "at once", "at once"], "optB88-vdW": [8.2, 10.1, 11.4], "HSE06-D3(BJ)": [10.5, 11.9, 12.9], "ωB97M-V": [9.8, 11.4, 12.5], "spread": [3.7, null, null]}}}, "fastest_reaction_by_r²SCAN+rVV10_at_250_C": {"equation": "Ru(chd)(CO)₃ → Ru(chd)(CO)₂* + CO", "sort": "loss of its CO to the gas", "lengths_at_its_top_Å": {"Ru–C, parting": 3.77, "Ru–O, forming": 3.17}, "reaction_energy_with_the_by_product_in_the_gas_eV": {"r²SCAN+rVV10": 1.01, "rev-vdW-DF2": 1.14, "optB88-vdW": 0.78, "HSE06-D3(BJ)": 0.97, "ωB97M-V": 0.65, "spread": "0.49 eV (49%)"}, "desorption_barrier_of_the_by_product_eV": {"r²SCAN+rVV10": 0.28, "rev-vdW-DF2": 0.25, "optB88-vdW": 0.38, "HSE06-D3(BJ)": 0.29, "ωB97M-V": 0.3, "spread": "0.13 eV (46%)"}, "vibrations": "estimated", "log10_prefactor_per_second_at_250_C": 13.5}, "other_reactions": [{"equation": "O–H* + Ru(chd)(CO)₃ → O–Ru(CO)₃(chd·H)*", "r²SCAN+rVV10": {"reaction_energy_eV": 1.27}, "notes_on_the_results": {"doubts": ["At 250 °C its product mostly falls back."]}}]}}, "precursor_on_a_layer_with_one_molecule_missing": {"TiN(100)": {"cell": "1.78 nm², with 223 atoms in the slab and its layer, 2×2 k-points and a cutoff of 540 eV", "not_searched": ["The clean face's reaction Ru(chd)(CO)₃ → C₉H₇O₃Ru* + H*, by C–H scission, with the H going to the face's N wasn't searched here.", "The clean face's reaction Ru(chd)(CO)₃ → RuC₉H₈O₃*, with new covalent bonds wasn't searched here.", "The products of scission of one of its C–H bonds on the face's metal atoms didn't keep their bonds as DFT relaxed them."], "whole_molecule": {"held_by": "bonding of its O to the face's Ti", "shortest_distances_Å": {"its O to the face's Ti": 2.34}, "height_of_its_Ru_above_the_undisturbed_layer's_highest_heavy_atom_Å": 0.7, "bader_charge_of_the_bound_molecule_e": -0.03, "binding_energy_eV": {"r²SCAN+rVV10": -1.25, "rev-vdW-DF2": -1.01, "optB88-vdW": -1.4, "spread": "0.39 eV (31%)"}, "vibrations": "estimated", "desorption": {"log10_prefactor_per_second_at_250_C": 18.7, "log10_rate_constant_per_second": {"r²SCAN+rVV10": [4.6, 7.3, 9.1], "rev-vdW-DF2": [7.5, 9.6, 11.1], "optB88-vdW": [2.9, 6.0, 8.0], "spread": [4.6, 3.6, 3.1]}}}}, "SiO₂": {"note": "These take the layer as given, though r²SCAN+rVV10 doesn't show it to stay at 150 or 250 or 350 °C.", "cell": "1.45 nm², with 121 atoms in the slab and its layer, 1×1 k-points and a cutoff of 540 eV", "whole_molecule": {"held_by": "no bond or hydrogen bond, going by distances", "shortest_distances_Å": {"its O to an inhibitor's C": 2.8}, "height_of_its_Ru_above_the_undisturbed_layer's_highest_heavy_atom_Å": 0.1, "bader_charge_of_the_bound_molecule_e": 0.0, "binding_energy_eV": {"r²SCAN+rVV10": -0.7, "rev-vdW-DF2": -0.57, "optB88-vdW": -0.87, "HSE06-D3(BJ)": -0.7, "ωB97M-V": -0.75, "spread": "0.30 eV (43%)"}, "vibrations": "estimated", "desorption": {"log10_prefactor_per_second_at_250_C": 18.1, "log10_rate_constant_per_second": {"r²SCAN+rVV10": [11.0, 12.4, "at once"], "rev-vdW-DF2": [12.6, "at once", "at once"], "optB88-vdW": [9.1, 10.8, 12.0], "HSE06-D3(BJ)": [11.1, 12.4, "at once"], "ωB97M-V": [10.4, 11.9, 12.8], "spread": [3.5, null, null]}}}, "fastest_reaction_by_r²SCAN+rVV10_at_250_C": {"equation": "Ru(chd)(CO)₃ → Ru(chd)(CO)₂* + CO, at another place", "sort": "loss of its CO to the gas, at another place", "lengths_at_its_top_Å": {"Ru–C, parting": 3.23, "Ru–O, forming": 2.94}, "reaction_energy_with_the_by_product_in_the_gas_eV": {"r²SCAN+rVV10": 0.92, "rev-vdW-DF2": 1.04, "optB88-vdW": 0.67, "HSE06-D3(BJ)": 0.88, "ωB97M-V": 0.56, "spread": "0.48 eV (52%)"}, "desorption_barrier_of_the_by_product_eV": {"r²SCAN+rVV10": 0.17, "rev-vdW-DF2": 0.14, "optB88-vdW": 0.2, "HSE06-D3(BJ)": 0.16, "ωB97M-V": 0.17, "spread": "0.06 eV (35%)"}, "vibrations": "calculated and estimated", "log10_prefactor_per_second_at_250_C": 14.3}, "other_reactions": [{"equation": "O–H* + Ru(chd)(CO)₃ → O–Ru(CO)₃(chd·H)*", "doubts": ["Some of these results are doubtful; see the notes after them."], "r²SCAN+rVV10": {"reaction_energy_eV": -0.04}, "notes_on_the_results": {"doubts": ["At 250 °C its product mostly falls back.", "Its saddle wasn't followed down to the reactants and the products."]}}]}}, "comparison": {"about": "These are calculated steps on ideal slabs, and no forecast of whether or where a film grows, even where the methods agree. A rule that we built on such steps called 22 of 50 published cases of selective deposition rightly (44%), where always saying “no selectivity” gets 25. What follows comes from the same states as the rates above. The precursor's uptake is how often an empty site gains it for at least a second. Where the bound molecule stays that long, every collision is assumed to count, less any that a calculated saddle before that state turns back. Otherwise it's the collisions times the chance of its likeliest reaction that leaves its central atom there. It has a range where a product can fall back or carry that atom off, or where the whole molecule, if it ignored its neighbours, would fill most sites but leaves within a second, as the further step that uses that state up takes a second or no time. Where r²SCAN+rVV10 has a by-product leave within that second, its calculated exit is the further step, and gives no range. By our own criterion the inhibitor stays where a lone molecule takes the layer's form within 100 s at 100 Pa, and then can't return to the gas within a second. A form that loses an H to a metal, or an acidic one to a bare metallic nitride's N or a metal's adsorbed O (whose hop to the metal is assumed), stays instead unless it's over 0.2 eV uphill in free energy, with that H adsorbed or gone as H₂ at 0.1 Pa, and always where we lack the H's energy. The layer is then taken to be complete, unless heat removes one of its molecules, or takes one over the top of a scission on a metal (other than a β hydrogen's), within a second, which may only thin it, and the precursor then has no rate. Nor has it where a form that wouldn't last crosses such a top, or loses one of two fragments other than H, sooner than it returns to the gas. Otherwise, where no form stays the surface is taken to be clean, though a few molecules may still break there, and where only another form does, whose layer wasn't calculated, the precursor has no rate. A layer is full by our own cut-off on what a further molecule gains, and a missing molecule's site is as it was before the inhibitor came. Further bonds, cross-links and reactions of a molecule's leftover ligands are left out, and only a few sorts of loss were searched. A form that has given off a by-product is assumed not to return, though on a hydroxylated oxide it might, by taking a neighbouring OH's proton.", "the_inhibitor's_fate": {"TiN(100)": {"note": "These leave out a possible way of decomposing, which wasn't searched.", "r²SCAN+rVV10": ["stays", "stays", "stays"], "rev-vdW-DF2": ["stays", "stays", "stays"], "optB88-vdW": ["stays", "stays", "stays"]}, "SiO₂": {"r²SCAN+rVV10": ["is thinned by heat", "is thinned by heat", "is thinned by heat"], "rev-vdW-DF2": ["is thinned by heat", "is thinned by heat", "is thinned by heat"], "optB88-vdW": ["is thinned by heat", "is thinned by heat", "is thinned by heat"], "HSE06-D3(BJ)": ["stays", "is thinned by heat", "is thinned by heat"], "ωB97M-V": ["is thinned by heat", "is thinned by heat", "is thinned by heat"]}}, "log10_of_the_precursor's_uptake_on_TiN(100)_over_that_on_SiO₂": {"without the inhibitor": {"r²SCAN+rVV10": ["3.9 to 11.7", "3.2 to 13.5", "2.7 to 11.9"], "rev-vdW-DF2": ["-1.4 to 12.9", "-1.1 to 12.1", "-1.0 to 9.7"], "optB88-vdW": ["-1.4 to 10.0", "-1.1 to 10.5", "-1.0 to 8.7"], "spread": [5.3, 4.3, 3.7]}}, "at_250_C": {"the inhibitor": "By r²SCAN+rVV10, on TiN(100) the inhibitor stays, and on SiO₂ it is thinned by heat. On TiN(100) the layer's form lasts only if the H that it loses is carried off. On TiN(100) the layer may decompose far sooner than calculated, by a scission that wasn't searched. On SiO₂ heat removes a better-held molecule of the layer in about 10^-3 s (C₂H₃O₂* + H* → AcOH, +1.6 eV), but that uses up the acidic H, and so only thins it. What that leaves can differ from the calculated gap.", "without the inhibitor": "By r²SCAN+rVV10, on TiN(100) the precursor is taken up by reacting (Ru(chd)(CO)₃ → C₉H₇O₃Ru* + H*, by C–H scission, on the face's metal atoms), at about 10^2 s⁻¹, or at about 10^4 s⁻¹ if the product of another path (Ru(chd)(CO)₃ → Ru(chd)(CO)₂* + CO*), which can fall back, is used up at once. On TiN(100) part of that reaction's way has no calculated top, so the rate may be too high. On TiN(100) that holds only if the H that it loses doesn't return. On SiO₂ the precursor is taken up by reacting (Ru(chd)(CO)₃ → Ru(chd)(CO)₂* + CO), at about 10^-9 s⁻¹, or at very roughly 10^-1 s⁻¹ if the product of another path (O–H* + Ru(chd)(CO)₃ → O–Ru(CO)₃(chd·H)*), which can fall back, is used up at once. On SiO₂ that reaction may have an easier way than the one that is given, so the rate may be too low. Its calculated uptake is at least tenfold faster on TiN(100) by r²SCAN+rVV10, but left undecided between the two by rev-vdW-DF2 and optB88-vdW."}}}